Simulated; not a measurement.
{"property": "core-level binding energies and their shifts (XPS)", "surface": "Ru(0001), with a full layer of H in fcc hollows", "species": "H (hydrogen atom), adsorbed whole. It is bonded to 1 Ru of the surface.", "structure_from": "r²SCAN+rVV10 in our DFT code relaxed it, after a search with a learned potential. It's the lowest structure found in which the adsorbate stays whole, and its reactions, which may lead lower, weren't searched for. In that functional it lies at -2.10 eV from the clean slab and the free adsorbate.", "series": ["Core levels after adsorption of single atoms on Ru(0001), with a full layer of H in fcc hollows, changing the element", "Core levels after adsorption of H on Ru(0001), changing how the surface is ended"], "slab": "The slab was cut from the bulk crystal, with 4 atomic layers. The lowest 2 are held at the bulk's places. Here its cell has 64 Ru and 17 H in all, on 1.01 nm², which makes 0.99 of the added species per nm².", "definition": "A binding energy is the energy that takes one electron out of that atom's core shell, with the other electrons relaxed and the nuclei held, as in the main line of an X-ray photoelectron spectrum (XPS). It counts from the Fermi level. For a shift from a gas, the clean face's work function is added. A shift is this line less the other, so that a positive one is a higher binding energy. Its initial-state part is the change in the depth of the shell's Kohn–Sham level without a hole, and its final-state part is the rest, which is negative where the hole is better screened. Satellites, multiplets and vibrations are left out.", "method": "Plane-wave PAW DFT in VASP 6.6.1, in r²SCAN, RPBE and PBEsol, all on that one structure, with a cutoff of 450 eV, real-space projectors, Gaussian smearing of 0.15 eV, a shifted 3×3 mesh, and the Coulomb kernel cut off across the vacuum. The PAW files are Ru and H. Each energy is the difference of two self-consistent total energies, with and without the hole (ΔSCF). The hole is spherical and has no spin, and the rest of the core is frozen. The runs have no spin. The electron goes to the Fermi level. Our own classical correction, for a charge and its mirror image with the calculated dipole, takes out the repulsion of the hole's periodic images. Charges are Bader's, from critic2, and count the hole's own. They're only a rough guide to a shift, since a hole makes its atom's basin swell, and the border between two atoms of one element moves easily. So a species' gain of Bader electrons overstates what the hole draws from the slab, most of all where its atom is bonded to the surface. A bond here is a distance within about 0.4 Å of the sum of two covalent radii.", "scale": "The calculation gives only differences, so each functional is made to match one measured line of each element, which no shift depends on: Ru 3d5/2 at 280 eV from the Fermi level in ruthenium (as given by the X-Ray Data Booklet).", "known_errors": "Our lab check was on faces of metals, clean and with atoms or small molecules. r²SCAN missed 19 measured shifts of the substrate's own top atoms by 0.07 eV on average, or 20% of their mean size (RPBE by 0.06 eV and PBEsol by 0.06 eV), and by 0.1 at most, and had the right sign in 15 of the 15 of 0.2 eV or more. It missed 34 binding energies by 0.20 eV on average, or 0.05% (RPBE by 0.26 eV and PBEsol by 0.27 eV), and by 0.7 at most. In a change of those from one species or surface to another it missed by 0.29 eV, or 23% of the changes' mean size. That met our own marks. On the molecules by which we chose the PAW files, r²SCAN's shifts differed on average from those of all-electron PySCF, whose whole core relaxes, by 0.34 eV for Ru (5%; 3 molecules; 0.07 eV in the final-state part alone). In tests on Al, Cu or Ru, a line moved by 0.02 eV on average and 0.07 at most with the holes twice as far apart, at the same coverage (6 holes, in PBEsol); by 0.01 eV on average and 0.02 at most with a finer k-mesh (6 holes, in PBEsol); by 0.04 eV on average and 0.14 at most with a cutoff of 600 eV and exact projectors (6 holes, in r²SCAN). At the top of a tall species the holes' distance moved one by 0.11 eV. No thicker slab of a metal was tested. No shift of a surface species from a free molecule was checked against measurements, and such a one also has the error of the face's vacuum level. The lines are for this coverage, and include the field of the species in the other cells. In three PBEsol tests outside metals, a quarter of the coverage moved a line by 0.14 to 0.37 eV, or 14 to 27% of the species' change to the vacuum level. A line also depends on its structure: bonds 0.02 Å shorter moved one molecule's Hf 4f by 0.22 eV.", "substrate": {"about": "Its own lines are of a hole in a supercell of 96 atoms of the bulk crystal, at the slab's calculated lattice. The scales' crystals have lattices of their own, so even a pure metal's line can differ a little from the one that sets its scale.", "binding_energy_eV": {"Ru 3d5/2": {"r²SCAN": 279.99, "RPBE": 280.0, "PBEsol": 279.99}}, "clean_face's_work_function_eV": {"r²SCAN": 5.0, "RPBE": 4.84, "PBEsol": 5.03}, "work_function_with_the_species_in_r²SCAN_eV": 4.95}, "lines": [{"line": "Ru 3d5/2", "atom": "Ru1", "which_is": "surface Ru bonded to 4 H and 9 Ru", "atoms_like_it_with_itself": 1, "bond_lengths_ang": {"H": [1.59, 1.8, 1.8, 1.8], "Ru": "2.72 to 2.74"}, "height_over_the_clean_face's_outermost_heavy_atom_ang": 0.1, "binding_energy_eV": {"r²SCAN": 279.99, "RPBE": 279.99, "PBEsol": 279.93}, "shifts": [{"from": "the substrate's own line", "eV": {"r²SCAN": -0.01, "RPBE": 0.0, "PBEsol": -0.07}, "initial-state_part_in_r²SCAN_eV": -0.11, "final-state_part_in_r²SCAN_eV": 0.1}], "in_r²SCAN": {"bader_charge_without_and_with_the_hole_e": [0.18, -0.17], "correction_for_the_hole's_images_already_included_eV": 0.0}}], "agreement_of_the_functionals": {"shifts_whose_sign_they_agree_on": 0, "shifts_whose_sign_they_disagree_on": 0, "other_shifts_within_0.1_eV_of_zero_in_one_or_more": 1, "their_mean_span": "0.06 eV, where the shifts are nearly zero"}, "clean_face's_top_atoms'_binding_energies_in_r²SCAN_eV": ["Ru bonded to 3 H and 9 Ru, 0.0 Å deep: 279.77", "Ru bonded to 12 Ru, 2.1 Å deep: 280.10"], "structure": {"about": "In Å, with z along the outward normal. The atoms with lines are numbered, and the rest of the species and the slab's nearest atoms follow.", "cell_ang": [[10.788, 0.0, 0.0], [-5.394, 9.343, 0.0], [0.0, 0.0, 19.0]], "atoms": ["Ru1 0.00 0.00 0.00", "H 0.00 0.00 1.59", "H -1.36 -0.78 0.88", "H -0.01 1.57 0.88", "H 1.35 -0.78 0.88", "Ru -1.36 2.36 -0.14", "Ru 1.36 -2.35 -0.14", "Ru 2.72 0.00 -0.14", "Ru -2.72 0.00 -0.14", "Ru 0.00 -1.56 -2.24", "Ru 1.35 0.78 -2.24", "Ru 1.36 2.36 -0.14", "Ru -1.36 -2.36 -0.14", "Ru -1.35 0.78 -2.24", "H -2.70 1.56 0.90", "H 0.00 -3.11 0.90", "H 2.69 1.56 0.90"]}, "run_times": ["the ground state of a slab in VASP, in PBEsol and then RPBE and then r²SCAN (81 atoms): 1,157 s on 16 vCPUs (AMD EPYC).", "a core hole of a slab in VASP, in PBEsol and then RPBE and then r²SCAN (81 atoms): 828 s on 16 vCPUs (AMD EPYC)."]}